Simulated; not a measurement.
{"property": "formation energy and charge levels of a defect in a 2D semiconductor or insulator", "host": "monolayer MoSSe (Janus 2H)", "formula": "MoSSe", "defect": "an adatom of F on the S face", "symbol": "F_ad", "series": ["Adatoms on the S face, in monolayer MoSSe, with what is put in changing", "Monolayers with F as an adatom, with the host changing"], "method": "Plane-wave PAW DFT in our DFT code, on a free-standing monolayer that repeats only in its plane, with no symmetry and no vibrations. r²SCAN+rVV10 made 84 rough relaxations in a cell of 48 sites at one k-point, from different sites, remade bonds, random moves and net spins, and from the lowest neutral shapes among 120 relaxations in the learned potential PET-MAD and in another. r²SCAN+rVV10 relaxed the lowest few at each charge in the main cell of 108 sites at Γ, and HSE06, which has no dispersion here, relaxed the lowest few of those, and each charge's shape at the next. r²SCAN+rVV10 also tried HSE06's lowest. rev-vdW-DF2 relaxed only r²SCAN+rVV10's lowest, or failing that HSE06's. Each of these three functionals has its own lattice, which is held. Forces were brought under 0.025 eV/Å. The charges from −2 to +2 were tried. The screened hybrid is a single point on HSE06's structure. It is r²SCAN with a share of exact exchange that follows the sheet's calculated screening, from 6% at short range to 100% at long range. Spin–orbit coupling is only in the values that name it, which are single points with any moment along the normal. Each listed charge's lowest state in the main cell was tested by our DFT code's search for lower electronic states. A charged cell is corrected to a lone defect by our own form of the dielectric-slab correction (after Komsa and others, Phys. Rev. X 4, 031044), with r²SCAN+rVV10's static polarisabilities and the far atoms' potentials.", "lab_check_and_known_error": "This kind missed its lab check for levels, sites and ionisation energies, and passed it for the type of doping. The levels were measured by tunnelling in Mo and W dichalcogenides on substrates, while these sheets are free, and are themselves uncertain by 0.1 to 0.35 eV. With spin–orbit shifts added, HSE06's one-electron levels missed 21 measured depths by 0.30 eV on average (14% of the gap, against a mark of 10%), mostly by being shallower, and ordered 87% of clearly different pairs rightly. Its charge transition levels missed 12 by 0.29 eV (15%), the screened hybrid's by 0.27 (14%), and both ordered only 55% rightly. HSE06 had the measured type of doping in 24 of 26 cases, and the site, shape or spin in 10 of 14, some of them measured on thicker crystals, and two hosts' ionisation energies missed by 3% on average. Before doubtful measurements were set aside those were 25 of 29, 10 of 15 and, for three hosts, 6%. No formation energy was checked against a measurement. In r²SCAN+rVV10, and mostly in Mo and W dichalcogenides, a cell about twice as large moved formation energies and levels by 0.02 eV on average (under 1% of the mean energy or gap), though a shallow carrier's can move by 0.2. In that functional VASP repeated 49 formation energies to 0.02 eV on average (0.7% of their mean size), and 99 levels to under 0.01 eV (0.3% of the gap). In 59 cases from across this kind, a search with three times the starts found an HSE06 state that was over 0.1 eV lower (4% of a typical gap) at 10 of 195 charges, by up to 0.85 eV, though at none in a Mo or W dichalcogenide.", "definitions": "A defect counts as named while its guests stay near their sites and no other atom leaves its own by most of a bond. Other defects of the same atoms, such as swaps, weren't searched in full. Charge transition levels are thermodynamic, between the lowest shapes and spins found at each charge, and include the weakly screened energy of charging a sheet in vacuum. Of the band gaps, only the screened hybrid's and G₀W₀'s have that energy too, so a level just beyond another method's edge (a negative depth) can be inside a free sheet's gap. The screened hybrid's depths can be a few tenths of an eV too large, as its gap is mostly wider than G₀W₀'s and lacks spin–orbit coupling. A substrate or a dielectric would narrow the gap, and make donors and acceptors shallower. A carrier spreads over the cell if its mean weight on the outer half of the atoms is over 60% of that on all. A charge that is only such a carrier isn't counted, and a method that doesn't hold a charge has no value for its levels. A defect that is positive at mid-gap acts as a donor, and one that is negative as an acceptor, while a neutral one may still be a deep trap. There two charges are given where a level lies within 0.1 eV, and a neutral defect's spread carrier counts as given up. The screening length is 2π times the in-plane polarisability. One-electron levels are Kohn–Sham eigenvalues above that method's valence band, aligned by the far atoms with no charge correction. They're among the ten bands on either side of the last filled one, less those that spread over the cell. Without spin or spin–orbit coupling each holds two electrons. HSE06's solid reservoirs have r²SCAN+rVV10's cells, which are scaled to its own minimum unless they hold layers, chains or molecules. In a limit that is rich in one of the host's elements, the monolayer sets the other's, and no further compound is considered. A method in which the monolayer is unstable against its elements has no such limits. Heights count from the bent sheet, and nearest atoms are in Å from the defect's middle, with z along the normal. Moments are Hirshfeld's. A small v is a vacancy.", "notes": ["At the charge +2, r²SCAN+rVV10 didn't hold a further hole at the defect.", "At the charge -2, r²SCAN+rVV10 didn't hold a further electron at the defect."], "host_values": {"vacuum": "Energies count from the mean of the two faces' vacuum levels. In HSE06 that of the S face, at positive z, lies 0.78 eV above the Se face's.", "lattice_constants_Å": {"HSE06": [3.215], "r²SCAN+rVV10": [3.237], "rev-vdW-DF2": [3.236]}, "bonds_in_HSE06_Å": {"Mo–S": [2.4], "Mo–Se": [2.5]}, "band_gap_eV": {"HSE06": 2.1, "screened hybrid": 2.59, "r²SCAN+rVV10": 1.67, "rev-vdW-DF2": 1.61, "r²SCAN+rVV10 with spin–orbit coupling": 1.6, "G₀W₀ from r²SCAN, on HSE06's structure": 2.33}, "valence_band_from_the_vacuum_eV": {"HSE06": -6.07, "screened hybrid": -6.33, "r²SCAN+rVV10": -5.88, "rev-vdW-DF2": -5.86, "r²SCAN+rVV10 with spin–orbit coupling": -5.82}, "static_screening_length_in_r²SCAN+rVV10_Å": 46.3, "formation_energy_eV_per_formula_unit": {"HSE06": -2.58, "r²SCAN+rVV10": -2.38, "rev-vdW-DF2": -2.23}}, "formation_energy_when_neutral_eV": {"from F₂ gas": {"HSE06": -0.32, "r²SCAN+rVV10": -0.59, "rev-vdW-DF2": -0.62}}, "energy_released_as_the_free_neutral_atom_joins_the_sheet_eV": {"HSE06": 1.1, "r²SCAN+rVV10": 1.45, "rev-vdW-DF2": 1.8}, "charge_with_the_Fermi_level_at_mid_gap": {"HSE06": "+1 or 0", "screened hybrid": "0", "r²SCAN+rVV10": "0", "rev-vdW-DF2": "0"}, "charges_stable_within_the_gap": {"HSE06": [1, 0, -1], "screened hybrid": [1, 0, -1]}, "charge_transition_levels": [{"transition": "(+1/0)", "from_the_vacuum_eV": {"HSE06": -5.01, "screened hybrid": -5.14, "r²SCAN+rVV10": -5.16, "rev-vdW-DF2": -5.27, "r²SCAN+rVV10 with spin–orbit coupling": -5.16}, "above_the_valence_band_eV": {"HSE06": 1.05, "screened hybrid": 1.19, "r²SCAN+rVV10": 0.72, "rev-vdW-DF2": 0.59, "r²SCAN+rVV10 with spin–orbit coupling": 0.66}, "below_the_conduction_band_eV": {"HSE06": 1.05, "screened hybrid": 1.4, "r²SCAN+rVV10": 0.95, "rev-vdW-DF2": 1.02, "r²SCAN+rVV10 with spin–orbit coupling": 0.94}}, {"transition": "(0/-1)", "from_the_vacuum_eV": {"HSE06": -4.49, "screened hybrid": -4.57, "r²SCAN+rVV10": -4.6, "rev-vdW-DF2": -4.76, "r²SCAN+rVV10 with spin–orbit coupling": -4.6}, "above_the_valence_band_eV": {"HSE06": 1.58, "screened hybrid": 1.77, "r²SCAN+rVV10": 1.28, "rev-vdW-DF2": 1.1, "r²SCAN+rVV10 with spin–orbit coupling": 1.21}, "below_the_conduction_band_eV": {"HSE06": 0.52, "screened hybrid": 0.82, "r²SCAN+rVV10": 0.39, "rev-vdW-DF2": 0.51, "r²SCAN+rVV10 with spin–orbit coupling": 0.38}}], "agreement_of_the_methods": "HSE06, r²SCAN+rVV10 and rev-vdW-DF2 agree on the sign of the formation energy from the elements, and span 0.30 eV, or 48% of the largest. HSE06, screened hybrid, r²SCAN+rVV10 and rev-vdW-DF2 agree on its charge at mid-gap, though a level lies close to there. From the vacuum, the 4 functionals' (+1/0) levels span 0.26 eV, or 12% of HSE06's gap. From the vacuum, the 4 functionals' (0/-1) levels span 0.27 eV, or 13% of HSE06's gap.", "states": [{"charge": 1, "method": "HSE06", "net_spin_μB": 0, "structure": "One F lies 1.41 Å beyond the sheet's outer plane of atoms, in line with a site of S along the normal, with 1 S at 1.58 Å.", "Bader_charges_e": ["F -0.67"], "one_electron_levels_in_the_gap_eV": {"HSE06": ["1.88: empty, 42% on Mo, 30% on S, 20% on Se, 8% on F"], "r²SCAN+rVV10 with spin–orbit coupling": ["1.28 (×2): empty"]}, "charge_correction_eV": 0.74, "nearest_atoms": ["F 0.00 0.00 3.02", "S 0.00 0.00 1.43", "Mo 1.66 0.97 0.11", "Mo 0.00 -1.92 0.11", "Mo -1.67 0.97 0.11", "S 1.63 -2.81 1.62", "S 3.25 0.00 1.62", "S -1.63 -2.81 1.62", "S 1.62 2.83 1.62", "S -3.26 0.00 1.62", "S -1.63 2.83 1.62"]}, {"charge": 0, "method": "HSE06", "net_spin_μB": 1, "structure": "One F lies 1.64 Å beyond the sheet's outer plane of atoms, leaning from its nearest atom, with 1 S at 1.77 Å.", "largest_moments_μB": ["Mo 0.27", "S 0.26", "F 0.24"], "Bader_charges_e": ["F -0.57"], "one_electron_levels_in_the_gap_eV": {"HSE06": ["0.54: up, filled, 40% on Mo, 38% on S, 14% on F, 8% on Se", "1.76: down, empty, 42% on Mo, 31% on S, 13% on F, 13% on Se"], "r²SCAN+rVV10 with spin–orbit coupling": ["0.52: filled", "1.18: empty"]}, "nearest_atoms": ["F 0.00 0.00 3.25", "S -0.57 0.33 1.61", "S 2.63 0.35 1.61", "S 1.01 -2.45 1.61", "Mo 1.00 1.27 0.11", "Mo -0.60 -1.51 0.11", "S -2.22 -2.44 1.62", "S 1.00 3.15 1.62"]}, {"charge": -1, "method": "HSE06", "net_spin_μB": 0, "structure": "One F lies 1.66 Å beyond the sheet's outer plane of atoms, in a hollow, with 3 S at 2.46 (×2) and 2.48 Å. No covalent bond's length joins the F to the sheet.", "Bader_charges_e": ["F -0.75"], "one_electron_levels_in_the_gap_eV": {"HSE06": ["0.04 (×2): filled, 44% on F, 26% on S, 24% on Mo, 5% on Se", "0.18: filled, 48% on Mo, 24% on S, 19% on F, 10% on Se"], "r²SCAN+rVV10 with spin–orbit coupling": ["0.20 (×2): filled", "0.25 (×4): filled"]}, "charge_correction_eV": 0.88, "nearest_atoms": ["F 0.00 0.00 3.26", "S 1.58 0.92 1.60", "S -0.01 -1.83 1.60", "S -1.60 0.92 1.60", "Mo 1.59 -0.92 0.08", "Mo -0.01 1.85 0.08", "Mo -1.61 -0.92 0.08"]}], "lowest_neutral_shapes_of_the_search": [{"method": "r²SCAN+rVV10, roughly, in the small cell", "above_the_lowest_eV": 0.0, "net_spin_μB": 1, "structure": "One F lies 1.66 Å beyond the sheet's outer plane of atoms, leaning from its nearest atom, with 1 S at 1.80 Å."}, {"method": "r²SCAN+rVV10, roughly, in the small cell", "above_the_lowest_eV": 1.09, "net_spin_μB": 1, "structure": "One F lies 1.02 Å beyond the sheet's outer plane of atoms, in line with a site of Mo along the normal, with 1 Mo at 2.14 Å."}], "run_times": ["r²SCAN+rVV10 single point in our DFT code (48 atoms): 18 s on 4 vCPUs (AMD EPYC).", "r²SCAN+rVV10 rough relaxations of the search, up to eight in turn, in our DFT code, 16 runs (49 atoms): 90 to 5,847 s each on 4 vCPUs (AMD EPYC, Intel Xeon).", "relaxations with a learned potential, and not DFT (49 atoms): 9 s on one shared H100.", "relaxations with the learned potential PET-MAD, and not DFT (49 atoms): 121 s on 16 vCPUs (AMD EPYC).", "r²SCAN+rVV10 single point in our DFT code, 5 runs (108 to 109 atoms): 33 to 67 s each on 16 vCPUs (AMD EPYC).", "r²SCAN+rVV10 relaxation in our DFT code, 8 runs (109 atoms): 41 to 354 s each on 16 vCPUs (AMD EPYC, Intel Xeon).", "HSE06 single point in our DFT code (108 atoms): 14 s on one H200.", "HSE06 relaxation in our DFT code, 3 runs (109 atoms): 14 to 25 s each on one H200.", "HSE06 relaxation in our DFT code, 4 runs (109 atoms): 166 to 1,076 s each on 16 vCPUs (AMD EPYC).", "HSE06 search for a lower electronic state in our DFT code, 2 runs (109 atoms): 58 to 60 s each on one H200.", "r²SCAN+rVV10 search for a lower electronic state in our DFT code, 3 runs (109 atoms): 187 to 329 s each on 16 vCPUs (AMD EPYC).", "screened hybrid single point in our DFT code (108 atoms): 28 s on one H200.", "screened hybrid single point with a search for a lower electronic state in our DFT code, 3 runs (109 atoms): 43 to 110 s each on one H200.", "rev-vdW-DF2 single point in our DFT code (108 atoms): 40 s on 16 vCPUs (AMD EPYC).", "rev-vdW-DF2 relaxation with a search for a lower electronic state in our DFT code, 3 runs (109 atoms): 53 to 191 s each on 16 vCPUs (AMD EPYC).", "r²SCAN+rVV10 spin–orbit single point in our DFT code (108 atoms): 14 s on one H200.", "r²SCAN+rVV10 spin–orbit single point with a search for a lower electronic state in our DFT code (109 atoms): 24 s on one H100.", "HSE06 search for a lower electronic state in our DFT code (109 atoms): 1,512 s on 16 vCPUs (AMD EPYC).", "r²SCAN+rVV10 spin–orbit single point with a search for a lower electronic state in our DFT code, 2 runs (109 atoms): 21 to 39 s each on one H200.", "HSE06 search for a lower electronic state in our DFT code, in which at least one calculation stopped for want of memory (109 atoms): 1,281 s on 16 vCPUs (AMD EPYC)."]}